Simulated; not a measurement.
{"formula": "Cr2(SO4)3", "space_group": "R-3", "property": "relaxed structure and ground state", "method": {"name": "PBEsol", "program": "dft", "in_general": "The crystal is relaxed with density functional theory in a plane-wave PAW code, using PBEsol, a GGA functional, with spin. DFT starts from a learned potential's guess (PET-MAD or PET-OMat) where that lies near the starting structure, and from the starting structure too where the guess goes far. A few collinear magnetic orders are tried wherever a moment survives, and the relaxation keeps the starting symmetry unless such an order lowers it. All this is at 0 K, for perfectly ordered crystals, without zero-point energy, spin–orbit coupling, a Hubbard U or long-range dispersion forces."}, "structure": {"cell": {"a": 8.131, "c": 22.041}, "sites": [["Cr", "6c", 0, 0, 0.144], ["Cr", "6c", 0, 0, 0.3484], ["S", "18f", 0.0023, 0.29, 0.7493], ["O", "18f", 0.0095, 0.8037, 0.192], ["O", "18f", 0.0357, 0.2049, 0.089], ["O", "18f", 0.0868, 0.2258, 0.7013], ["O", "18f", 0.0862, 0.2277, 0.4001]], "relaxed_in": "PBEsol", "starting_structure": "a measured one from the Crystallography Open Database", "before_relaxation": {"space_group": "R-3", "cell": {"a": 8.124, "c": 21.944}, "sites": [["Cr", "6c", 0, 0, 0.1439], ["Cr", "6c", 0, 0, 0.3492], ["S", "18f", 0.0023, 0.2908, 0.7493], ["O", "18f", 0.0073, 0.8036, 0.1927], ["O", "18f", 0.0349, 0.2049, 0.0891], ["O", "18f", 0.0824, 0.2252, 0.7009], ["O", "18f", 0.0849, 0.2271, 0.4008]]}}, "values": {"volume_Å3_per_atom": 12.37, "density_g_per_cm3": 3.1, "formation_energy_eV_per_atom": -1.58, "band_gap_eV": 1.79, "least_direct_gap_eV": 1.82, "magnetic_order": "antiferromagnetic", "net_spin_moment_μB_per_formula_unit": 0.0, "largest_atomic_spin_moment_μB": 2.33}, "measured": ["Measured at an unlisted temperature: a = 8.124 Å and c = 21.944 Å (Zeitschrift für Kristallographie 204, 57, 1993; COD 9011500). The relaxed volume is 0.6% larger. In the measured cell, the relaxed fractional coordinates put every atom within 0.04 Å of its measured place."], "notes_on_the_results": {"notes": ["Relaxed Cr₂(SO₄)₃: space group R-3, 34 atoms in the primitive cell, 12.37 Å³ per atom, 3.10 g/cm³", "Neighbours: Cr1 and Cr2 have 6 O at 1.94 to 1.98 Å [CrO₆ octahedron, angles 84 to 97°]. S has 4 O (3 at 1.48 and 1 at 1.49 Å). O1, O2, O3 and O4 have 1 S at 1.48 to 1.49 Å and 1 Cr at 1.94 to 1.98 Å (S–O–Cr 136 to 151°).", "Formation energy: −1.580 eV per atom, from bcc Cr (space group Im-3m), orthorhombic S₈ (space group Fddd) and O₂ molecules.", "Magnetism: antiferromagnetic, with no net moment. Spins are opposed in all of the Cr1–Cr2 pairs at 4.51 Å and in all of the Cr2–Cr2 pairs at 4.74 Å. The spins form alternating (012) layers, 2.4 to 3.5 Å apart. The moments within atomic spheres, whose radii are about 0.4 of each atom's shortest bond and so grow with it, are Cr1 ±2.31, Cr2 ±2.33 μB.", "This is the lowest state found from 19 collinear starts. On the structure relaxed from parallel spins, rougher runs with fewer k-points give the states these energies in meV per Cr, by the share of pairs that are opposed: this order (all of Cr1–Cr2 at 4.51 Å, all of Cr2–Cr2 at 4.74 Å and all of Cr1–Cr1 at 4.80 Å), −7.0; all of Cr1–Cr2 at 4.51 Å, 2/3 of Cr2–Cr2 at 4.74 Å and 2/3 of Cr1–Cr1 at 4.80 Å, −4.5; all of Cr1–Cr2 at 4.51 Å, all of Cr2–Cr2 at 4.74 Å and none of Cr1–Cr1 at 4.80 Å, −4.4; parallel, 0. With the full k-points, and relaxed only where that promised a gain, this state lies 6.9 meV per Cr below parallel spins. Relaxing this order promised next to no gain, so its structure is the one to which the parallel start relaxed. The list leaves out further states, from −2.4 up.", "Band gap (PBEsol): 1.79 eV, indirect, from the zone-boundary point k = (0.5, 0, 0.5) to the zone-boundary point k = (0, 0.5, 1). The least direct gap is 1.82 eV, at the zone-boundary point k = (0, 0.5, 1). Here k is in the reciprocal axes of the conventional cell."]}, "run_times": {"this_calculation": ["The learned potential PET-OMat, first guess at the structure, which DFT may not use (34 atoms): 10 s on 4 vCPUs (AMD EPYC).", "PBEsol single point, 9 runs (34 atoms): from 5 s (16 k-points, light settings) to 18 s (25 k-points, spin-polarised) on 4 vCPUs (AMD EPYC), summing to 81 s.", "PBEsol single point, 14 runs (spin-polarised): from 5 s (68 atoms, 16 k-points, light settings) to 14 s (34 atoms, 100 k-points) on 16 vCPUs, summing to 2.2 min.", "PBEsol relaxation (34 atoms, 25 k-points, spin-polarised, 6 steps): 7 s on 16 vCPUs (AMD EPYC).", "PBEsol single point with band energies, 2 runs (34 atoms, 100 k-points, bands at 45 k-points, spin-polarised): 32 s to 2.5 min each on 16 vCPUs (AMD EPYC).", "Together these used 92 vCPU-minutes."]}}